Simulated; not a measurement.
{"formula": "CdBeS2", "space_group": "Pna2_1", "property": "dielectric response", "method": {"name": "r²SCAN perturbation theory, at 0 K", "program": "dft", "known_error": "In our tests against measurements, in r²SCAN, electronic permittivities of main-group and closed-shell compounds were typically 4% too high (65 crystals), and static ones under 20 were 4% off (85, mostly measured at room temperature)."}, "notes": ["The indices and the reflectance, at normal incidence, hold well below the gap and above the vibrations, and the polarisability is by Clausius and Mossotti's relation. A single permittivity is a mean over directions, and the single index and the reflectance follow from the mean electronic permittivity. The principal indices are listed lowest first, and the birefringence is their spread.", "Tensors have x along a and y in the plane of a and b, and a Born tensor is that of the atom at its site's listed position, with a row for each direction of the field. An element's sites are numbered in the structure's order.", "The listed frequencies are harmonic, at Γ and transverse, with each degenerate set given once. Stability away from Γ wasn't calculated.", "The static permittivity is for a cell that keeps its shape, so it leaves out any part from a piezoelectric strain.", "The remaining notes are on the crystal's structure and ground state.", "The gap in r²SCAN is typically 20 to 30% too narrow, by our tests."], "caution": "Some of these results are doubtful; see the notes after them.", "values": {"static_permittivity": 8.76, "electronic_permittivity": 5.31, "ionic_permittivity": 3.45, "refractive_index": 2.3, "principal_refractive_indices": [2.266, 2.322, 2.327], "birefringence": 0.061, "reflectance_below_the_gap": 0.156, "electronic_polarisability_Å3_per_formula_unit": 10.8, "static_permittivity_tensor": [[8.52, 0, 0], [0, 8.65, 0], [0, 0, 9.12]], "electronic_permittivity_tensor": [[5.13, 0, 0], [0, 5.41, 0], [0, 0, 5.39]], "born_charges_e": [{"site": "Cd", "mean": 2.14, "tensor": [[2.04, -0.08, 0.06], [0.07, 2.16, 0.09], [-0.02, -0.09, 2.23]]}, {"site": "Be", "mean": 1.79, "tensor": [[1.81, 0.09, -0.05], [-0.11, 1.73, -0.15], [0.05, 0.12, 1.83]]}, {"site": "S1", "mean": -1.97, "tensor": [[-1.73, -0.1, -0.06], [-0.11, -1.96, -0.18], [-0.07, -0.21, -2.22]]}, {"site": "S2", "mean": -1.96, "tensor": [[-2.12, 0.17, 0.04], [0.15, -1.93, 0.09], [0.04, 0.07, -1.84]]}], "infrared_active_frequencies_cm-1": [60, 64, 75, 86, 89, 92, 148, 156, 171, 183, 224, 256, 261, 261, 274, 274, 281, 297, 302, 302, 307, 313, 337, 340, 464, 473, 481, 493, 500, 509, 509, 540, 556], "permittivity_that_each_adds": [0.0, 0.0, 0.02, 0.04, 0.0, 0.0, 0.47, 0.56, 0.53, 0.06, 0.0, 0.06, 0.0, 0.01, 0.05, 0.0, 0.03, 0.03, 0.11, 0.13, 0.02, 0.0, 0.0, 0.01, 0.02, 0.32, 0.01, 0.12, 0.1, 0.33, 0.07, 0.27, 0.06], "other_optical_frequencies_cm-1": [63, 76, 94, 196, 219, 253, 292, 305, 317, 496, 501, 537], "highest_polar_longitudinal_frequency_cm-1": 589}, "structure": {"cell": {"a": 6.443, "b": 7.657, "c": 6.196}, "sites": [["Cd", "4a", 0.0892, 0.1223, 0], ["Be", "4a", 0.0707, 0.6257, 0.0008], ["S", "4a", 0.0502, 0.596, 0.6592], ["S", "4a", 0.1111, 0.1543, 0.5927]], "relaxed_in": "r²SCAN", "starting_structure": "a calculated one from the Alexandria database"}, "ground_state": {"method": "r²SCAN", "program": "dft", "energy_above_hull_meV_per_atom": 31, "magnetic_order": "none"}, "notes_on_the_results": {"notes": ["The k-mesh may be coarse for the vibrations. It wasn't refined further, since a small error in their forces would change the static permittivity by under 4%.", "Of the 3.45 that the ions add to the mean permittivity, 0.56 comes from the vibration at 156 cm⁻¹ (kinetic energy 56% S, 31% Cd and 14% Be), 0.53 from that at 171 cm⁻¹ (54% S, 35% Cd and 11% Be) and 0.47 from that at 148 cm⁻¹ (52% S, 34% Cd and 14% Be). The polar vibrations' mean frequency, weighted by what each adds and taken over inverse squares, is 212 cm⁻¹. That leaves out those under 148 cm⁻¹, which together add only 0.06.", "The lowest optical vibration's kinetic energy is 86% Cd and 14% S, and the highest one's 88% Be and 12% S."]}, "run_times": {"this_property": ["r²SCAN DFPT Γ-point phonons, permittivity and Born charges with their ground state (16 atoms, 36 k-points, further k-points of its own for the field's response): 2.8 min on 4 vCPUs (Intel Xeon 6975P-C)."]}}